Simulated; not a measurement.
{"formula": "C17H15ClO3S", "space_group": "P-1", "property": "electric field gradients and quadrupole couplings", "method": {"name": "r²SCAN+rVV10", "program": "dft", "known_error": "In our tests on 74 crystals, 83 quadrupole couplings of various elements lay typically 10% from the measured ones, and within 25% four times in five, though small ones can be far off."}, "notes": ["The gradients are for atoms at rest. Vzz is the tensor's principal value of largest size. A coupling is the size of eQVzz/h, for the isotope's tabulated quadrupole moment Q (Stone, IAEA, INDC(NDS)-0833, 2021). A site's number counts its element's sites in the structure's order.", "Our tests had no ²H. Where water or a CH₃, NH₃ or NH₄ group turns, a measured coupling is an average, and can be far smaller.", "The remaining notes are on the crystal's structure and ground state.", "In a crystal of molecules, the gap in r²SCAN+rVV10 was typically 35 to 45% narrower than by G₀W₀ in our tests."], "caution": "Some of these results are doubtful; see the notes after them.", "values": {"sites": {"C1": {"Vzz_1e21_V_per_m2": -3.72, "asymmetry": 0.25}, "C2": {"Vzz_1e21_V_per_m2": 1.25, "asymmetry": 0.41}, "C3": {"Vzz_1e21_V_per_m2": 1.16, "asymmetry": 0.19}, "C4": {"Vzz_1e21_V_per_m2": -3.35, "asymmetry": 0.95}, "C5": {"Vzz_1e21_V_per_m2": 1.91, "asymmetry": 0.67}, "C6": {"Vzz_1e21_V_per_m2": 1.04, "asymmetry": 0.32}, "C7": {"Vzz_1e21_V_per_m2": 2.59, "asymmetry": 0.15}, "C8": {"Vzz_1e21_V_per_m2": 3.08, "asymmetry": 0.18}, "C9": {"Vzz_1e21_V_per_m2": -2.06, "asymmetry": 0.1}, "C10": {"Vzz_1e21_V_per_m2": 0.67, "asymmetry": 0.56}, "C11": {"Vzz_1e21_V_per_m2": 1.75, "asymmetry": 0.3}, "C12": {"Vzz_1e21_V_per_m2": 1.9, "asymmetry": 0.26}, "C13": {"Vzz_1e21_V_per_m2": -3.39, "asymmetry": 0.92}, "C14": {"Vzz_1e21_V_per_m2": 2.8, "asymmetry": 0.07}, "C15": {"Vzz_1e21_V_per_m2": 2.99, "asymmetry": 0.07}, "C16": {"Vzz_1e21_V_per_m2": 2.98, "asymmetry": 0.18}, "C17": {"Vzz_1e21_V_per_m2": 3.47, "asymmetry": 0.23}, "H1": {"Vzz_1e21_V_per_m2": 2.78, "asymmetry": 0.03, "isotope": "2H", "quadrupole_coupling_size_MHz": 0.192, "highest_NQR_line_MHz": 0.145}, "H2": {"Vzz_1e21_V_per_m2": 2.83, "asymmetry": 0.05, "isotope": "2H", "quadrupole_coupling_size_MHz": 0.195, "highest_NQR_line_MHz": 0.149}, "H3": {"Vzz_1e21_V_per_m2": 2.84, "asymmetry": 0.03, "isotope": "2H", "quadrupole_coupling_size_MHz": 0.196, "highest_NQR_line_MHz": 0.149}, "H4": {"Vzz_1e21_V_per_m2": 2.93, "asymmetry": 0.05, "isotope": "2H", "quadrupole_coupling_size_MHz": 0.202, "highest_NQR_line_MHz": 0.154}, "H5": {"Vzz_1e21_V_per_m2": 2.77, "asymmetry": 0.04, "isotope": "2H", "quadrupole_coupling_size_MHz": 0.191, "highest_NQR_line_MHz": 0.145}, "H6": {"Vzz_1e21_V_per_m2": 2.77, "asymmetry": 0.04, "isotope": "2H", "quadrupole_coupling_size_MHz": 0.191, "highest_NQR_line_MHz": 0.145}, "H7": {"Vzz_1e21_V_per_m2": 2.83, "asymmetry": 0.04, "isotope": "2H", "quadrupole_coupling_size_MHz": 0.196, "highest_NQR_line_MHz": 0.149}, "H8": {"Vzz_1e21_V_per_m2": 2.76, "asymmetry": 0.04, "isotope": "2H", "quadrupole_coupling_size_MHz": 0.191, "highest_NQR_line_MHz": 0.145}, "H9": {"Vzz_1e21_V_per_m2": 2.76, "asymmetry": 0.03, "isotope": "2H", "quadrupole_coupling_size_MHz": 0.191, "highest_NQR_line_MHz": 0.144}, "H10": {"Vzz_1e21_V_per_m2": 2.89, "asymmetry": 0.07, "isotope": "2H", "quadrupole_coupling_size_MHz": 0.2, "highest_NQR_line_MHz": 0.153}, "H11": {"Vzz_1e21_V_per_m2": 2.8, "asymmetry": 0.09, "isotope": "2H", "quadrupole_coupling_size_MHz": 0.194, "highest_NQR_line_MHz": 0.149}, "H12": {"Vzz_1e21_V_per_m2": 2.8, "asymmetry": 0.04, "isotope": "2H", "quadrupole_coupling_size_MHz": 0.193, "highest_NQR_line_MHz": 0.147}, "H13": {"Vzz_1e21_V_per_m2": 2.85, "asymmetry": 0.07, "isotope": "2H", "quadrupole_coupling_size_MHz": 0.197, "highest_NQR_line_MHz": 0.151}, "H14": {"Vzz_1e21_V_per_m2": 2.88, "asymmetry": 0.09, "isotope": "2H", "quadrupole_coupling_size_MHz": 0.199, "highest_NQR_line_MHz": 0.154}, "H15": {"Vzz_1e21_V_per_m2": 2.86, "asymmetry": 0.06, "isotope": "2H", "quadrupole_coupling_size_MHz": 0.197, "highest_NQR_line_MHz": 0.151}, "O1": {"Vzz_1e21_V_per_m2": 11.9, "asymmetry": 0.21, "isotope": "17O", "quadrupole_coupling_size_MHz": 7.36, "highest_NQR_line_MHz": 2.19}, "O2": {"Vzz_1e21_V_per_m2": 14.1, "asymmetry": 0.28, "isotope": "17O", "quadrupole_coupling_size_MHz": 8.72, "highest_NQR_line_MHz": 2.58}, "O3": {"Vzz_1e21_V_per_m2": 11.8, "asymmetry": 0.25, "isotope": "17O", "quadrupole_coupling_size_MHz": 7.33, "highest_NQR_line_MHz": 2.17}, "S": {"Vzz_1e21_V_per_m2": 1.59, "asymmetry": 0.34, "isotope": "33S", "quadrupole_coupling_size_MHz": 2.67, "highest_NQR_line_MHz": 1.36}, "Cl": {"Vzz_1e21_V_per_m2": 34.6, "asymmetry": 0.08, "Vzz_axis": "towards a neighbouring C", "isotope": "35Cl", "quadrupole_coupling_size_MHz": 68.3, "highest_NQR_line_MHz": 34.2}}}, "structure": {"cell": {"a": 8.025, "b": 9.449, "c": 9.973, "alpha": 77.75, "beta": 77.6, "gamma": 78.43}, "sites": [["C", "2i", 0.0285, 0.2857, 0.397], ["C", "2i", 0.0798, 0.5702, 0.6328], ["C", "2i", 0.0983, 0.1752, 0.3223], ["C", "2i", 0.1745, 0.1136, 0.534], ["C", "2i", 0.1944, 0.0606, 0.4099], ["C", "2i", 0.2284, 0.108, 0.7748], ["C", "2i", 0.2478, 0.041, 0.6485], ["C", "2i", 0.2469, 0.3847, 0.9651], ["C", "2i", 0.2681, 0.2477, 0.0499], ["C", "2i", 0.2869, 0.5838, 0.2023], ["C", "2i", 0.2932, 0.9231, 0.3969], ["C", "2i", 0.3462, 0.9038, 0.6338], ["C", "2i", 0.3674, 0.8489, 0.5108], ["C", "2i", 0.391, 0.4398, 0.8835], ["C", "2i", 0.4247, 0.7772, 0.0258], ["C", "2i", 0.4324, 0.166, 0.0552], ["C", "2i", 0.4434, 0.6404, 0.1135], ["H", "2i", 0.0123, 0.4821, 0.6289], ["H", "2i", 0.1106, 0.1885, 0.7864], ["H", "2i", 0.1147, 0.5542, 0.7349], ["H", "2i", 0.1189, 0.4477, 0.9625], ["H", "2i", 0.1983, 0.5626, 0.5548], ["H", "2i", 0.1798, 0.6101, 0.145], ["H", "2i", 0.222, 0.0252, 0.8692], ["H", "2i", 0.2444, 0.6359, 0.2949], ["H", "2i", 0.3378, 0.1643, 0.7667], ["H", "2i", 0.3111, 0.877, 0.3033], ["H", "2i", 0.2962, 0.8395, 0.0228], ["H", "2i", 0.313, 0.4654, 0.2376], ["H", "2i", 0.3741, 0.5472, 0.818], ["H", "2i", 0.4072, 0.839, 0.719], ["H", "2i", 0.448, 0.0588, 0.1209], ["O", "2i", 0.0669, 0.7281, 0.8866], ["O", "2i", 0.073, 0.2496, 0.5257], ["O", "2i", 0.1103, 0.0211, 0.1384], ["S", "2i", 0.0857, 0.1738, 0.1505], ["Cl", "2i", 0.4967, 0.6781, 0.4997]], "relaxed_in": "r²SCAN+rVV10", "starting_structure": "a measured one from the Crystallography Open Database"}, "ground_state": {"method": "r²SCAN+rVV10", "program": "dft", "energy_above_hull_meV_per_atom": 207, "magnetic_order": "none"}, "notes_on_the_results": {"notes": ["By Löwdin's projections, Cl's p orbital along the axis of Vzz holds 1.28 electrons, and the two across it 1.94 each on average. These counts move charge from anions to cations, so they compare only between sites with like neighbours, and to about 0.03 electron. In our tests such counts followed large changes of a gradient, but not always those of about 10%.", "Where the asymmetry is near 1, Vzz's sign and axis say little.", "The remaining notes are on the crystal's structure and ground state.", "Its volume ends 5% smaller than in the measured structure from which it began. The calculation leaves out thermal and zero-point expansion."]}, "run_times": {"this_property": ["r²SCAN+rVV10 single point with electric field gradients (74 atoms, 60 k-points): 27 s on 16 vCPUs (AMD EPYC).", "r²SCAN+rVV10 single point (74 atoms, 60 k-points): 39 s on 16 vCPUs (AMD EPYC).", "Together these used 18 vCPU-minutes."]}}